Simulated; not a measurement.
{"formula": "Pd3Pt2Au", "space_group": "P4/mmm", "property": "relaxed structure and formation energy", "method": {"name": "r²SCAN", "program": "our DFT code", "known_error": "On alloys and other crystals with few anions or none in our tests, it missed measured formation enthalpies by 0.05 eV per atom and volumes by 1.5% on average. Its competing phases and elements may have used any of our builds. Put on one zero, their energies agreed within 0.13 meV per atom in nine of ten, but about one magnetic run in fifty ended in another state."}, "notes": ["A learned potential took the relaxation's first steps, and DFT finished it. No distortion of lower symmetry was looked for, except any that an order of spins or orbitals brings, so the crystal may be unstable against one.", "The values with spin–orbit coupling rest on a further run, with no atom moved and the spins started along c. All the others leave it out. In our tests on six compounds, our DFT code and VASP differed by 0.01 eV per atom on average in the coupling's effect on the formation energy.", "The hull is built from a list of measured and predicted phases of these elements, in the same method. Most of those were relaxed by a learned potential and then loosely by DFT, which in a few left the potential's cell as it was.", "In our tests the cohesive energies of 22 transition metals missed by 0.4 eV per atom on average, and a compound carries its elements' errors in proportion.", "The states at the Fermi level are averaged over about 0.1 eV.", "A label such as Pd1 counts that element's sites, in the structure's order.", "The formation energy is relative to fcc Pd (ferromagnetic in r²SCAN, unlike the real metal; the moments lower that metal by about 10 meV per Pd atom), fcc Pt and fcc Au.", "Our list of phases has no other structure of this formula, so none was compared."], "caution": "Some of these results are doubtful; see the notes after them.", "structure": {"cell": {"a": 2.793, "c": 11.875}, "sites": [["Pd", "1a", 0, 0, 0], ["Pd", "2g", 0, 0, 0.3269], ["Pt", "2h", 0.5, 0.5, 0.1629], ["Au", "1d", 0.5, 0.5, 0.5]], "relaxed_in": "r²SCAN", "before_relaxation": {"source": "a calculated one from the Alexandria database", "space_group": "P4/mmm", "cell": {"a": 2.817, "c": 11.98}, "sites": [["Pd", "1a", 0, 0, 0], ["Pd", "2g", 0, 0, 0.3264], ["Pt", "2h", 0.5, 0.5, 0.1625], ["Au", "1d", 0.5, 0.5, 0.5]]}}, "values": {"formation_energy_eV_per_atom": -0.045, "energy_above_hull_meV_per_atom": 18, "cohesive_energy_eV_per_atom": 4.56, "band_gap_eV": 0.0, "states_at_fermi_level_per_eV_per_atom": 1.29, "unenhanced_sommerfeld_coefficient_mJ_per_K2_per_mol_of_atoms": 3.04, "density_g_per_cm3": 16.25, "volume_Å3_per_atom": 15.44, "magnetic_order": "ferromagnetic", "kind_of_order_is_decided_in_this_method": false, "net_moment_μB_per_formula_unit": 1.17, "formation_energy_with_spin_orbit_eV_per_atom": -0.056, "band_gap_with_spin_orbit_eV": 0.0, "dimensions_of_bonding": 3, "is_polar": false, "nearest_neighbours_Å": {"Pd–Pt": 2.76, "Au–Au": 2.79}, "neighbours": {"Pd1": "8 Pt at 2.76 Å and 4 Pd at 2.79 Å [cuboctahedron]", "Pd2": "4 Pt at 2.77 Å, 4 Pd at 2.79 Å and 4 Au at 2.85 Å [cuboctahedron]", "Pt": "8 Pd (4 at 2.76 and 4 at 2.77 Å) and 4 Pt at 2.79 Å [cuboctahedron]", "Au": "4 Au at 2.79 Å and 8 Pd at 2.85 Å [cuboctahedron]"}, "lowest_mixture_of_other_formulas": [{"formula": "PdPt", "space_group": "R-3m", "share_of_atoms": 0.667, "formation_energy_eV_per_atom": -0.04, "structure_is_from": "the Materials Project"}, {"formula": "PdAu", "space_group": "I4_1/amd", "share_of_atoms": 0.333, "formation_energy_eV_per_atom": -0.111, "structure_is_from": "our own calculations"}], "energy_above_that_mixture_meV_per_atom": 18}, "notes_on_the_results": {"notes": ["The relaxed crystal is itself among the listed phases, one from Alexandria.", "The magnetic order is undecided, since the lowest states are too close to rank with confidence. DFT often gives a metal weak moments that the real one lacks, so this one's may not be real.", "Its states at the Fermi level have no value with spin–orbit coupling, since the ground state and the further runs with it and without it don't all have the same net moment, which may or may not be the coupling's doing.", "The moments vanish in a run with spin–orbit coupling, so the magnetic order that is given may exist only without it."]}, "run_times": {"relaxation_and_ground_state": ["The learned potential PET-MAD, first guess at the structure, which DFT may not use (6 atoms): 15 s on 4 vCPUs (AMD EPYC).", "Our DFT code, r²SCAN single point, 20 runs: from 7 s (6 atoms, 484 k-points, light settings) to 34 s (6 atoms, 484 k-points, spin-polarised, light settings) on 4 vCPUs (AMD EPYC), summing to 7.0 min.", "Our DFT code, r²SCAN single point (12 atoms, 648 k-points, spin-polarised): 27 s on 16 vCPUs (AMD EPYC).", "Our DFT code, r²SCAN relaxation (6 atoms, 392 k-points, spin-polarised, 5 steps): 16 s on 16 vCPUs (AMD EPYC).", "Our DFT code, r²SCAN single point, 4 runs (12 atoms, 256 k-points, spin-polarised, light settings): 2.2 to 3.2 min each on 4 vCPUs (AMD EPYC), summing to 11 min.", "Our DFT code, r²SCAN single point, 12 runs (12 atoms, 256 k-points, spin-polarised, light settings): 37 to 60 s each on 16 vCPUs (AMD EPYC), summing to 8.9 min.", "Our DFT code, r²SCAN single point with band energies (6 atoms, 1,296 k-points, bands at 241 k-points, spin-polarised): 25 s on 16 vCPUs (AMD EPYC).", "Our DFT code, r²SCAN single point with density of states (6 atoms, 363 k-points, 2,904-point k-mesh for the density of states, spin-polarised): 14 s on 16 vCPUs (AMD EPYC).", "Our DFT code, r²SCAN+SOC single point with density of states, 2 runs (6 atoms, 363 k-points, 2,904-point k-mesh for the density of states): 34 to 36 s each on 16 vCPUs (AMD EPYC).", "Our DFT code, r²SCAN+SOC single point with density of states (6 atoms, 363 k-points, 2,904-point k-mesh for the density of states): 5.3 min on 16 vCPUs (AMD EPYC).", "Together these used 5.7 vCPU-hours."]}}